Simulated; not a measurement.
{"formula": "Ba2LaRhO6", "space_group": "C2/m", "property": "relaxed structure and formation energy", "method": {"name": "r²SCAN", "program": "dft", "known_error": "On oxides and halides in our tests, it missed measured formation enthalpies by 0.07 eV per atom and volumes by 1% on average. Its competing phases and elements may have used any of our builds. Put on one zero, their energies agreed within 0.13 meV per atom in nine of ten, but about one magnetic run in fifty ended in another state."}, "notes": ["A learned potential took the relaxation's first steps, and DFT finished it. No distortion of lower symmetry was looked for, except any that an order of spins or orbitals brings, so the crystal may be unstable against one.", "The hull is built from a list of measured and predicted phases of these elements, in the same method. Most of those were relaxed by a learned potential and then loosely by DFT, which in a few left the potential's cell as it was.", "In our tests the cohesive energies of 22 transition metals missed by 0.4 eV per atom on average, and a compound carries its elements' errors in proportion.", "The states at the Fermi level are averaged over about 0.1 eV.", "A label such as O1 counts that element's sites, in the structure's order.", "The formation energy is relative to bcc Ba, double hcp La, fcc Rh and O₂ molecules.", "Without a U, r²SCAN can turn an insulating oxide or halide with moments into a metal.", "The calculation leaves out spin–orbit coupling, which is strong on Rh, and can change or remove the moments, and with them the order and any gap.", "r²SCAN can give a metal moments that are too large, or that the real one lacks, and can choose the wrong order."], "structure": {"cell": {"a": 10.439, "b": 6.014, "c": 6.089, "beta": 125.3}, "sites": [["Ba", "4i", 0.2477, 0, 0.7453], ["La", "2a", 0, 0, 0], ["Rh", "2d", 0, 0.5, 0.5], ["O", "4i", 0.2734, 0, 0.2268], ["O", "8j", 0.0244, 0.2703, 0.2983]], "relaxed_in": "r²SCAN", "before_relaxation": {"source": "a calculated one from the Open Quantum Materials Database", "space_group": "P4/mnc", "cell": {"a": 6.05, "c": 8.586}, "sites": [["Ba", "4d", 0, 0.5, 0.25], ["La", "2a", 0, 0, 0], ["Rh", "2b", 0, 0, 0.5], ["O", "4e", 0, 0, 0.2698], ["O", "8h", 0.2511, 0.2893, 0]]}}, "values": {"formation_energy_eV_per_atom": -2.471, "energy_above_hull_meV_per_atom": 0, "cohesive_energy_eV_per_atom": 5.52, "band_gap_eV": 0.0, "states_at_fermi_level_per_eV_per_atom": 0.39, "unenhanced_sommerfeld_coefficient_mJ_per_K2_per_mol_of_atoms": 0.91, "density_g_per_cm3": 6.52, "volume_Å3_per_atom": 15.6, "magnetic_order": "ferromagnetic", "kind_of_order_is_decided_in_this_method": true, "net_moment_μB_per_formula_unit": 2.0, "dimensions_of_bonding": 3, "is_polar": false, "nearest_neighbours_Å": {"Rh–O": 1.95, "La–O": 2.34, "Ba–O": 2.79}, "neighbours": {"Ba": "12 O at 2.79 to 3.32 Å [distorted BaO₁₂ cuboctahedron]", "La": "6 O at 2.34 Å [LaO₆ octahedron]", "Rh": "6 O (2 at 1.95 and 4 at 1.96 Å) [RhO₆ octahedron]", "O1": "1 Rh at 1.95 Å, 1 La at 2.34 Å and 4 Ba (1 at 2.79, 2 at 3.03 and 1 at 3.32 Å)", "O2": "1 Rh at 1.96 Å, 1 La at 2.34 Å and 4 Ba at 2.85 to 3.22 Å"}, "shortest_distances_of_other_pairs_Å": {"Ba–Rh": 3.67, "Ba–La": 3.7}, "lowest_mixture_of_other_formulas": [{"formula": "Ba4Rh3O10", "space_group": "P2_1/c", "share_of_atoms": 0.486, "formation_energy_eV_per_atom": -2.0, "structure_is_by_analogy": true}, {"formula": "La2O3", "space_group": "P-3m1", "share_of_atoms": 0.25, "formation_energy_eV_per_atom": -3.683, "structure_is_from": "the Materials Project"}, {"formula": "BaO2", "space_group": "I4/mmm", "share_of_atoms": 0.15, "formation_energy_eV_per_atom": -2.087, "structure_is_from": "the Materials Project"}, {"formula": "Ba5Rh2O9", "space_group": "P321", "share_of_atoms": 0.114, "formation_energy_eV_per_atom": -2.247, "structure_is_by_analogy": true}], "energy_above_that_mixture_meV_per_atom": -9}, "notes_on_the_results": {"notes": ["The crystal's relaxation began in space group P4/mnc with 20 atoms in the primitive cell, and didn't keep that symmetry.", "Through its 12 O, Ba shares faces with 6 Ba, 4 La and 4 Rh, and corners with 12 Ba. Through its 6 O, La shares faces with 8 Ba, and corners with 6 Rh. Through its 6 O, Rh shares faces with 8 Ba, and corners with 6 La.", "Another structure of this formula, one from Alexandria in space group Fm-3m, lies 3 meV per atom above the crystal, which counts as a tie, and has nearly the same volume."]}, "run_times": {"relaxation_and_ground_state": ["The learned potential PET-MAD, first guess at the structure, which DFT may not use (20 atoms): 16 s on 4 vCPUs (AMD EPYC).", "r²SCAN single point, 9 runs (20 atoms): from 14 s (96 k-points, light settings) to 31 s (64 k-points, spin-polarised, light settings) on 4 vCPUs (AMD EPYC), summing to 3.1 min.", "r²SCAN single point, 18 runs (spin-polarised): from 12 s (20 atoms, 128 k-points, light settings) to 1.9 min (80 atoms, 64 k-points) on 16 vCPUs (AMD EPYC), summing to 14 min.", "r²SCAN relaxation, 10 runs (spin-polarised): from 18 s (20 atoms, 108 k-points, 5 steps) to 12 min (80 atoms, 36 k-points, 17 steps) on 16 vCPUs (AMD EPYC), summing to 33 min.", "r²SCAN single point, 2 runs (20 atoms, 96 k-points, spin-polarised, light settings): 22 to 35 s each on 16 vCPUs (AMD EPYC).", "r²SCAN single point with band energies, 2 runs (10 atoms, 8×8×8 k-mesh, spin-polarised): 21 s (bands at 44 k-points) and 32 s (bands at 400 k-points) on 16 vCPUs (AMD EPYC).", "Together these used 13 vCPU-hours."]}}